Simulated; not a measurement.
{"formula": "BaSn2O2(OH)2", "space_group": "P2_1/m", "property": "second-order optical susceptibility", "method": {"name": "the symmetry of the structure as r²SCAN+rVV10 relaxed it, within 0.03 Å", "program": "dft", "known_error": "It is exact for that structure, but the relaxation can lose a weak distortion, and can't find one that the starting structure's symmetry forbids."}, "notes": ["The values leave out spin–orbit coupling.", "The remaining notes are on the crystal's structure and ground state.", "The gap in r²SCAN+rVV10 is typically 20 to 30% too narrow, by our tests."], "structure": {"cell": {"a": 7.181, "b": 5.731, "c": 7.514, "beta": 108.46}, "sites": [["Ba", "2e", 0.191, 0.25, 0.4351], ["Sn", "2e", 0.0873, 0.25, 0.8927], ["Sn", "2e", 0.6475, 0.25, 0.1425], ["O", "2e", 0.5289, 0.25, 0.3593], ["O", "2e", 0.7942, 0.25, 0.7081], ["O", "4f", 0.1466, 0.5013, 0.7247], ["H", "2e", 0.6348, 0.25, 0.4805], ["H", "2e", 0.7042, 0.25, 0.7808]], "relaxed_in": "r²SCAN+rVV10", "starting_structure": "a measured one from the Crystallography Open Database"}, "values": {"powder_d_pm_per_V": 0.0, "largest_d_with_pump_and_harmonic_polarised_alike_pm_per_V": 0.0}, "ground_state": {"method": "r²SCAN+rVV10", "program": "dft", "energy_above_hull_meV_per_atom": 30, "magnetic_order": "none"}, "notes_on_the_results": {"notes": ["It is zero, since the crystal has an inversion centre.", "The remaining notes are on the crystal's structure and ground state.", "The crystal's relaxation began in space group P2_1 with 18 atoms in the primitive cell, and ended within 0.03 Å of the higher symmetry of space group P2_1/m."]}}